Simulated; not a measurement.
{"formula": "TaNb5Ir2", "space_group": "P-4m2", "property": "electric field gradients and quadrupole couplings", "method": {"name": "r²SCAN", "program": "dft", "known_error": "These runs use's own PAW data, which differ from the ground state's."}, "notes": ["The gradients are for atoms at rest. Vzz is the tensor's principal value of largest size. A coupling is the size of eQVzz/h, for the isotope's tabulated quadrupole moment Q (Stone, IAEA, INDC(NDS)-0833, 2021). A site's number counts its element's sites in the structure's order.", "Spin–orbit coupling is left out, which can move the gradients at and beside Ta and Ir. In our tests it moved some heavy elements' by next to nothing, and Bi's in Bi₂Se₃ by over half."], "caution": "Some of these results are doubtful; see the notes after them.", "structure": {"cell": {"a": 5.139, "c": 5.167}, "sites": [["Ta", "1a", 0, 0, 0], ["Nb", "1d", 0, 0, 0.5], ["Nb", "4k", 0.2496, 0.5, 0.2497], ["Ir", "2g", 0, 0.5, 0.7521]], "relaxed_in": "r²SCAN", "starting_structure": "a calculated one from the Open Quantum Materials Database"}, "values": {"sites": {"Ta": {"Vzz_1e21_V_per_m2": 15.3, "asymmetry": 0.0, "isotope": "181Ta", "quadrupole_coupling_size_MHz": 1173, "highest_NQR_line_MHz": 251}, "Nb1": {"Vzz_1e21_V_per_m2": 7.13, "asymmetry": 0.0, "isotope": "93Nb", "quadrupole_coupling_size_MHz": 55.2, "highest_NQR_line_MHz": 9.19}, "Nb2": {"Vzz_1e21_V_per_m2": 8.9, "asymmetry": 0.14, "isotope": "93Nb", "quadrupole_coupling_size_MHz": 68.9, "highest_NQR_line_MHz": 11.5}, "Ir": {"Vzz_1e21_V_per_m2": -2.05, "asymmetry": 0.49, "Vzz_axis": "at right angles to c", "isotope": "191Ir", "quadrupole_coupling_size_MHz": 40.4, "highest_NQR_line_MHz": 21.0}}}, "ground_state": {"method": "r²SCAN", "program": "dft", "energy_above_hull_meV_per_atom": 0, "magnetic_order": "none"}, "notes_on_the_results": {"notes": ["By Löwdin's projections in the DFT code, Ir's d orbitals hold 7.79 electrons, and dxy + dx²−y² − (dxz + dyz)/2 − dz² is 0.00, with z along the axis of Vzz. These counts move charge from anions to cations, so they compare only between sites with like neighbours, and to about 0.03 electron. A positive imbalance makes Vzz more positive, but uneven p orbitals, which aren't counted, often outweigh it.", "The gradient at Ir is less sure than the known error says.", "At Ta, Nb1 and Nb2, a coarser mesh of k-points may change the gradient by up to a quarter, or by 0.04 × 10²¹ V/m² where it is small."]}, "run_times": {"this_property": ["r²SCAN single point with electric field gradients (8 atoms, 2,816 k-points): 3.1 min on 4 vCPUs (Intel Xeon).", "r²SCAN single point with electric field gradients on a coarser k-mesh as a check (8 atoms, 1,296 k-points): 1.7 min on 4 vCPUs (Intel Xeon).", "r²SCAN single point (8 atoms, 640 k-points): 34 s on 4 vCPUs (AMD EPYC).", "Together these used 21 vCPU-minutes."]}}